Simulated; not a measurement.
{"formula": "MnSO4·H2O", "space_group": "C2/c", "property": "altermagnetism and spin splitting", "method": {"name": "r²SCAN+U (U = 1.7 eV on Mn)", "program": "dft", "known_error": "Its classing of a given order agreed with a second analysis for all 137 antiferromagnets in our tests, so it is as sure as the calculated order and structure."}, "notes": ["The remaining notes are on the crystal's structure and ground state.", "In our tests on oxides of divalent Mn or Ni, the gap in r²SCAN with a U was mostly too narrow, by up to 1.8 eV.", "r²SCAN+U can choose the wrong magnetic order, or give one to a crystal that really has none."], "structure": {"cell": {"a": 6.924, "b": 7.915, "c": 7.806, "beta": 115.56}, "sites": [["Mn", "4c", 0.25, 0.25, 0], ["H", "8f", 0.09, 0.0341, 0.7111], ["S", "4e", 0, 0.4107, 0.25], ["O", "4e", 0, 0.8935, 0.25], ["O", "8f", 0.0186, 0.3047, 0.1032], ["O", "8f", 0.193, 0.4791, 0.8365]], "relaxed_in": "r²SCAN+U (U = 1.7 eV on Mn)", "starting_structure": "a measured one from the Crystallography Open Database"}, "values": {"is_altermagnet": false, "largest_spin_moment_within_a_sphere_μB": 4.25, "best_other_order_less_best_altermagnet_meV_per_magnetic_atom": -1.7}, "ground_state": {"method": "r²SCAN+U", "program": "dft", "energy_above_hull_meV_per_atom": 0, "magnetic_order": "antiferromagnetic"}, "notes_on_the_results": {"notes": ["In the calculated order, spins are opposed in all of the Mn–Mn pairs at 3.94 Å and in all at 5.26 Å. The real crystal's pattern can be another.", "It isn't an altermagnet, since a translation takes one spin's atoms to the other's, which makes the two spins' bands the same at every k-point. Of the orders that were searched, the best altermagnet lies 1.7 meV per Mn higher. That compares the best order of each sort on the structure and k-points of the search's rougher runs, and so leaves out what each gains by relaxing."]}}